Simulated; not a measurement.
{"formula": "CuAuSn6", "space_group": "C2/m", "property": "Mössbauer parameters", "of": {"nucleus": "119Sn"}, "method": {"name": "r²SCAN", "program": "dft", "known_error": "In our tests its isomer shifts missed 27 measured ones by 0.12 mm/s on average, and its splittings were typically a quarter off, and too large for tin(II)."}, "notes": ["The parameters are for atoms at rest. Velocities are for the γ ray of 23.87 keV. The splitting has the sign of eQVzz, for the excited level's tabulated quadrupole moment Q of −132 mb (Stone, IAEA, INDC(NDS)-0833, 2021). A site's number counts its element's sites in the structure's order.", "The isomer shift is against CaSnO₃ or SnO₂, from the density at the nucleus by a straight line that is fitted to the measured shifts of 27 sites. How well it ranks similar crystals hasn't been tested.", "Spin–orbit coupling is left out, which can move the gradients at and beside Au and Sn. In our tests it moved some heavy elements' by next to nothing, and Bi's in Bi₂Se₃ by over half.", "The remaining notes are on the crystal's structure and ground state.", "r²SCAN puts grey tin, the reference for Sn, about 0.1 eV per atom too far below white tin, the metal (against the real difference in Mehl et al., arXiv:2010.07168). So a metal's formation energy can be about 0.1 eV too high for each Sn atom, as our fit to measured intermetallics also finds, with a wide scatter. That changes its energy above the hull only where elemental Sn is a competing phase."], "values": {"sites": {"Sn1": {"isomer_shift_mm_per_s": 2.35, "quadrupole_splitting_mm_per_s": 0.38, "Vzz_1e21_V_per_m2": -4.23, "asymmetry": 0.69, "Vzz_axis": "along b"}, "Sn2": {"isomer_shift_mm_per_s": 2.37, "quadrupole_splitting_mm_per_s": 0.35, "Vzz_1e21_V_per_m2": -3.87, "asymmetry": 0.7, "Vzz_axis": "along b"}, "Sn3": {"isomer_shift_mm_per_s": 2.37, "quadrupole_splitting_mm_per_s": 0.5, "Vzz_1e21_V_per_m2": -5.97, "asymmetry": 0.26, "Vzz_axis": "towards a neighbouring Cu"}, "Sn4": {"isomer_shift_mm_per_s": 2.36, "quadrupole_splitting_mm_per_s": 0.42, "Vzz_1e21_V_per_m2": -4.91, "asymmetry": 0.47, "Vzz_axis": "towards a neighbouring Cu"}}, "mean_isomer_shift_mm_per_s": 2.36}, "structure": {"cell": {"a": 13.503, "b": 9.465, "c": 9.475, "beta": 135.51}, "sites": [["Cu", "4e", 0.25, 0.25, 0], ["Au", "4f", 0.25, 0.25, 0.5], ["Sn", "4i", 0.151, 0, 0.5019], ["Sn", "4i", 0.1611, 0, 0.8267], ["Sn", "8j", 0.0108, 0.3422, 0.8552], ["Sn", "8j", 0.1577, 0.3437, 0.6655]], "relaxed_in": "r²SCAN", "starting_structure": "a calculated one from the Alexandria database"}, "ground_state": {"method": "r²SCAN", "program": "dft", "energy_above_hull_meV_per_atom": 104, "magnetic_order": "none"}, "notes_on_the_results": {"notes": ["At Sn1, a coarser mesh of k-points changes the quadrupole splitting by 0.02 mm/s.", "At Sn2, a coarser mesh of k-points changes the quadrupole splitting by 0.02 mm/s.", "At Sn4, a coarser mesh of k-points changes the quadrupole splitting by 0.02 mm/s.", "By Löwdin's projections, Sn1's valence shell holds 1.59 s and 2.53 p electrons, of which the p orbital along the axis of Vzz holds 0.90 electrons, and the two across it 0.82 each on average; Sn3's valence shell holds 1.59 s and 2.55 p electrons, of which the p orbital along the axis of Vzz holds 0.91 electrons, and the two across it 0.82 each on average; Sn4's valence shell holds 1.59 s and 2.55 p electrons, of which the p orbital along the axis of Vzz holds 0.91 electrons, and the two across it 0.82 each on average. These counts move charge from anions to cations, so they compare only between sites with like neighbours, and to about 0.03 electron. In our tests an imbalance of under 0.2 electron followed the gradient poorly. In a few test crystals an s electron was worth about +3.6 mm/s of shift, and a p electron −0.4."]}, "run_times": {"this_property": ["r²SCAN single point with electric field gradients, 2 runs (16 atoms): 29 s (6×6×6 k-mesh) and 51 s (500 k-points) on 16 vCPUs (Intel Xeon).", "r²SCAN single point (16 atoms, 6×6×6 k-mesh): 32 s on 16 vCPUs (Intel Xeon).", "Together these used 30 vCPU-minutes."]}}